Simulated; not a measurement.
{"formula": "PrPdZn", "space_group": "P-62m", "property": "orbital make-up of the electronic states", "method": {"name": "r²SCAN, with Löwdin's projections of the states", "program": "our DFT code", "known_error": "In our tests on 61 crystals, our DFT code and VASP agreed within 0.05 eV on a centre and 1 point on a share nine times in ten, but another choice of orbitals often changes a share by 10 to 60% of itself, and typically moves a centre by 0.1 eV, or by 0.3 for an early metal's d and 0.7 for a metal's p."}, "notes": ["Our DFT code projects the states on free atoms' orbitals, made orthogonal by Löwdin's method, and our own script averages over energy, so counts and shares are approximate.", "A shell's centre is the mean energy of the middle 80% of its filled states, over all its element's atoms, and its marks are the means around their 10% and 90% points. Its count includes its share of the bonds, so a formally empty shell has one too.", "In our tests against measurement (in arXiv:1505.05245 and arXiv:2007.11150), r²SCAN put the d states of Zn and Cd 1.6 to 3.2 eV too high.", "Energies are from the Fermi level, and states are counted down to −12 eV, or −17 for Pr 5d and Zn 3d. A shell may have gaps between its marks, so its centre is a mean and needn't be a level. Weight in a distant band can pull a mark far out, and the centre too.", "Densities of states are of both spins, and are converged to about 5%, except beside narrow peaks and in dips. Those at the Fermi level are averaged over about 0.1 eV, so beside a steep edge they take in its tail.", "The rest of the states lies in shells that aren't named, such as most elements' outer s, or in no orbital, as between the atoms. Most metals' empty p shells aren't projected on, so their neighbours' counts and shares take in part of that weight.", "The d shell of Pr is wide enough to take in part of the neighbours' states, so its weight in the filled states and at the Fermi level can be too high.", "The remaining notes are on the crystal's structure and ground state.", "A real form can lie above another if it is made at high pressure or temperature. DFT can also misrank two forms, as r²SCAN puts rutile above anatase, and hcp Co above bcc.", "Pr is calculated as trivalent, with its 4f electrons held in the core, so their moment and levels are left out. Its PAW file is pslibrary's, regenerated with an added f projector that was set by agreement with VASP."], "caution": "The crystal's structure or ground state is in some doubt; see the notes after the results.", "structure": {"cell": {"a": 7.441, "c": 3.984}, "sites": [["Pr", "3f", 0.4101, 0, 0], ["Pd", "1a", 0, 0, 0], ["Pd", "2d", "1/3", "2/3", 0.5], ["Zn", "3g", 0.7617, 0, 0.5]], "relaxed_in": "r²SCAN", "starting_structure": "a calculated one from the Materials Project"}, "values": {"filled_shells": {"Pr 5d": {"electrons_per_atom": 2.4, "centre_eV": -2.24, "lower_mark_eV": -4.9, "upper_mark_eV": -0.2}, "Pd 4d": {"electrons_per_atom": 9.3, "centre_eV": -3.41, "lower_mark_eV": -4.3, "upper_mark_eV": -2.6}, "Zn 3d": {"electrons_per_atom": 10.0, "centre_eV": -7.25, "lower_mark_eV": -7.4, "upper_mark_eV": -7.1}}, "states_at_the_fermi_level_per_eV_per_atom": 0.63, "mean_states_per_eV_per_atom_in_ranges_from_the_fermi_level": {"−1.5 to 0 eV": 0.44, "−0.3 to 0 eV": 0.6, "0 to 0.3 eV": 0.6, "0 to 1.5 eV": 0.67}, "shares_at_the_fermi_level_percent": {"Pr 5d": 54, "Pd 4d": 8, "the rest": 37}, "states_at_the_fermi_level_per_eV_per_atom_of_its_element": {"Pr 5d": 1.02, "Pd 4d": 0.15, "Zn 3d": 0.007}}, "ground_state": {"method": "r²SCAN", "program": "our DFT code", "energy_above_hull_meV_per_atom": 15, "magnetic_order_without_4f_moments": "none"}, "notes_on_the_results": {"notes": ["Within 1.5 eV of the Fermi level the density of states, per eV and atom and averaged over about 0.1 eV, is highest (0.84) at +0.55 eV. It stays above half of that from −0.58 to +1.48 eV. Within 1.5 eV of the Fermi level it is lowest (0.20) at −0.90 eV.", "The remaining notes are on the crystal's structure and ground state.", "The crystal lies 15 meV per atom above another structure of this formula, one built by analogy with a form of LaPdZn, in space group Pnma."]}, "run_times": {"this_property": ["Our DFT code, r²SCAN single point with density of states (9 atoms, 324 k-points, 1,700-point k-mesh for the density of states): 30 s on 16 vCPUs (AMD EPYC)."]}}